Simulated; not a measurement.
{"formula": "LaMnRuC2", "space_group": "I-4m2", "property": "band gap", "method": {"name": "HSE06, without phonons or spin–orbit coupling", "program": "dft", "known_error": "In our tests HSE06 closed several narrow gaps, of up to 0.3 eV, and an optical one of 0.75 eV. A zero can also be false where the real crystal has a lower symmetry."}, "notes": ["The remaining notes are on the crystal's structure and ground state.", "r²SCAN can give a metal moments that are too large, or that the real one lacks, and can choose the wrong order."], "structure": {"cell": {"a": 3.57, "c": 10.946}, "sites": [["La", "2a", 0, 0, 0], ["Mn", "2c", 0, 0.5, 0.25], ["Ru", "2d", 0, 0.5, 0.75], ["C", "4e", 0, 0, 0.3455]], "relaxed_in": "r²SCAN", "starting_structure": "a guess, made by putting other elements into a known structure and scaling its cell"}, "values": {"band_gap_eV": 0.0}, "ground_state": {"method": "r²SCAN", "program": "dft", "energy_above_hull_meV_per_atom": 150, "band_gap_eV": 0.0, "magnetic_order": "ferromagnetic"}, "notes_on_the_results": {"notes": ["Neither spin has a gap at the Fermi level in HSE06."]}, "run_times": {"this_property": ["HSE06 single point with band energies (5 atoms, 243 k-points, bands at 8 k-points, spin-polarised): 31 s on 16 vCPUs (AMD EPYC).", "HSE06 single point (5 atoms, 243 k-points, spin-polarised): 20 s on 16 vCPUs (AMD EPYC).", "Together these used 14 vCPU-minutes."]}}